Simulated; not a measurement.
{"formula": "C18H9Cl3FeI2", "space_group": "P-1", "property": "Bader charges", "method": {"name": "r²SCAN+rVV10, with Bader's analysis of the density", "program": "our DFT code", "known_error": "In our tests on over 100 crystals, our DFT code's and VASP's mean charges of an element differed by 0.01 e in the median, and by about 0.3 e at most, in perchlorates, where our DFT code's match a calculation with all the electrons."}, "notes": ["Sites are numbered by element in the order of the structure's list, and are given only where an element's atoms differ by 0.05 e or more.", "A Bader charge is not an oxidation state: in a salt it's usually smaller, and in an alloy it also counts how the atoms share the space.", "Our own script averages the atoms' charges, and gives any maximum of the density on a bond between two like atoms of a non-metal or metalloid to those atoms.", "The values leave out spin–orbit coupling.", "The remaining notes are on the crystal's structure and ground state.", "In a crystal of molecules, the gap in r²SCAN+rVV10 was typically 35 to 45% narrower than by G₀W₀ in our tests."], "structure": {"cell": {"a": 7.33, "b": 10.158, "c": 13.622, "alpha": 69.16, "beta": 74.84, "gamma": 72.03}, "sites": [["Fe", "2i", 0.0549, 0.2254, 0.2573], ["C", "2i", 0.0293, 0.5876, 0.8584], ["C", "2i", 0.0815, 0.5648, 0.7565], ["C", "2i", 0.1193, 0.6957, 0.8553], ["C", "2i", 0.1474, 0.0101, 0.3304], ["C", "2i", 0.168, 0.0932, 0.3902], ["C", "2i", 0.2085, 0.658, 0.6897], ["C", "2i", 0.2281, 0.7408, 0.7515], ["C", "2i", 0.2604, 0.0511, 0.2267], ["C", "2i", 0.2921, 0.1863, 0.3236], ["C", "2i", 0.291, 0.6714, 0.5824], ["C", "2i", 0.3228, 0.1982, 0.7732], ["C", "2i", 0.35, 0.16, 0.2224], ["C", "2i", 0.3671, 0.682, 0.4903], ["C", "2i", 0.3878, 0.6466, 0.3186], ["C", "2i", 0.3892, 0.2529, 0.8348], ["C", "2i", 0.4014, 0.2228, 0.6653], ["C", "2i", 0.4516, 0.7001, 0.3828], ["C", "2i", 0.4672, 0.6681, 0.211], ["H", "2i", 0.0666, 0.4648, 0.0743], ["H", "2i", 0.0346, 0.4919, 0.7324], ["H", "2i", 0.0595, 0.9319, 0.357], ["H", "2i", 0.0937, 0.0918, 0.4701], ["H", "2i", 0.1048, 0.7378, 0.9203], ["H", "2i", 0.2751, 0.0074, 0.1626], ["H", "2i", 0.3095, 0.8233, 0.7223], ["H", "2i", 0.3311, 0.2656, 0.3449], ["H", "2i", 0.4418, 0.215, 0.1539], ["I", "2i", 0.1139, 0.0766, 0.8435], ["I", "2i", 0.3806, 0.5792, 0.1192], ["Cl", "2i", 0.2064, 0.555, 0.3783], ["Cl", "2i", 0.2936, 0.2229, 0.968], ["Cl", "2i", 0.3289, 0.1551, 0.5868]], "relaxed_in": "r²SCAN+rVV10", "starting_structure": "a measured one from the Crystallography Open Database"}, "values": {"mean_charges_e": {"Fe": 0.84, "C": -0.08, "H": 0.08, "I": 0.21, "Cl": -0.2}, "charges_of_unlike_sites_e": {"C1": -0.14, "C2": -0.14, "C3": -0.15, "C4": -0.15, "C5": -0.14, "C6": -0.01, "C7": -0.14, "C8": -0.16, "C9": -0.15, "C10": -0.22, "C11": -0.16, "C12": -0.16, "C13": -0.08, "C14": 0.13, "C15": 0.14, "C16": 0.14, "C17": 0.18, "C18": -0.16}, "mean_basin_volumes_Å3": {"Fe": 10.1, "C": 10.3, "H": 6.6, "I": 43.9, "Cl": 29.6}}, "ground_state": {"method": "r²SCAN+rVV10", "program": "our DFT code", "energy_above_hull_meV_per_atom": 361, "magnetic_order": "none"}, "notes_on_the_results": {"notes": ["The basins leave out 3% of the cell, where the density is under 0.001 electrons per bohr³."]}, "run_times": {"this_property": ["Our DFT code, r²SCAN+rVV10 single point with Bader charges (66 atoms, 60 k-points): 2.3 min on 16 vCPUs (Intel Xeon)."]}}